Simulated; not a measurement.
{"formula": "Fe2CrSe4", "space_group": "P-1", "property": "magnetic ordering temperature, exchange couplings and magnons", "method": {"name": "r²SCAN linear response, with a classical Monte Carlo", "program": "The DFT code and UppASD 6.0.2", "known_error": "On insulators it came within a fifth of the measured ordering temperature for 10 of 16 in our first test, but within a quarter for only 3 of 11 in a second, where it gave 0.5 to 5 times the measured one."}, "notes": ["These values belong to the calculated collinear order, which may well not be the real one, and another order would have others.", "The spins are turned slightly, with all the electrons free to relax, and the energy is mapped on E = −Σ J e·e over pairs of unit vectors, so a positive J favours parallel spins.", "The response is on a k-mesh of 392 points, with 152 empty bands and a smearing of 0.1 eV.", "The model leaves out anisotropy, which can hold a collinear order against a small gain.", "The Curie–Weiss temperature is much rougher than an ordering temperature, and can have the wrong sign where couplings compete.", "A coupling's neighbours are the number of such pairs that an atom of its first site has, on average.", "For Cr, Mn, Fe and Ni, r²SCAN's couplings are about 1.1 to 1.7 times too strong (judging by Alaei et al., arXiv:2504.15764). Classical spins order too low, which partly hides that in the temperature.", "The remaining notes are on the crystal's structure and ground state.", "r²SCAN's large moments can open a gap in a chalcogenide or pnictide of Fe, Co or Ni that is really a metal, as FeSe is, though a real gap may also be over twice as wide.", "r²SCAN can choose the wrong magnetic order, or give one to a crystal that really has none."], "caution": "Some of these results are doubtful; see the notes after them.", "values": {"neel_temperature_K": 287, "mean_field_temperature_K": 533, "curie_weiss_temperature_K": -345, "model_keeps_the_order": false, "magnon_bandwidth_meV": null, "mean_spins_with_what_they_induce_μB": {"Fe": 3.92, "Cr": 2.97}, "chief_couplings": [{"pair": "Fe–Fe", "distance_Å": 2.81, "neighbours": 1, "spins": "parallel", "J_meV": 45.9}, {"pair": "Fe–Fe", "distance_Å": 3.42, "neighbours": 1, "spins": "opposed", "J_meV": -19.4}, {"pair": "Fe–Fe", "distance_Å": 3.72, "neighbours": 2, "spins": "opposed", "J_meV": -30.7}, {"pair": "Fe–Fe", "distance_Å": 4.05, "neighbours": 1, "spins": "opposed", "J_meV": -11.4}, {"pair": "Fe–Cr", "distance_Å": 3.31, "neighbours": 1, "spins": "parallel", "J_meV": -10.6}, {"pair": "Fe–Cr", "distance_Å": 4.54, "neighbours": 1, "spins": "opposed", "J_meV": -8.0}, {"pair": "Cr–Cr", "distance_Å": 3.72, "neighbours": 2, "spins": "opposed", "J_meV": 10.6}]}, "structure": {"cell": {"a": 3.724, "b": 6.323, "c": 6.627, "alpha": 65.07, "beta": 77.1, "gamma": 86.34}, "sites": [["Fe", "2i", 0.3548, 0.3287, 0.4554], ["Cr", "1a", 0, 0, 0], ["Se", "2i", 0.0893, 0.4414, 0.7766], ["Se", "2i", 0.396, 0.0356, 0.2576]], "relaxed_in": "r²SCAN", "starting_structure": "a calculated one from the Alexandria database"}, "ground_state": {"method": "r²SCAN", "program": "dft", "energy_above_hull_meV_per_atom": 90, "magnetic_order": "antiferromagnetic"}, "notes_on_the_results": {"notes": ["In this calculation it has a gap of only 0.10 eV. That is judged on a k-mesh, between whose points so narrow a gap may close.", "All of one atom's couplings add up to: Fe +152, Cr +23.8 meV. In such a sum each counts as positive where it favours this order. The model fades them out between 7 and 14 Å, and each sum is of the faded ones, though the chief couplings are given whole. Couplings that aren't listed change these sums markedly. In the model, parallel spins lie 94 meV per spin above this order, with the structure held.", "Cooled in UppASD, the model ends in a spiral or canted state, 0.18 meV per spin below this order. That gain is 0.3% of the cooled state's energy. In that state the Fe–Cr pairs at 3.31 Å that are parallel in this order have a mean cosine of +0.81, and the Cr–Cr pairs at 3.72 Å that are opposed in this order have a mean cosine of −0.40.", "In a classical Monte Carlo (UppASD) the cooled state orders at 287 K, against 533 K in mean field. That state isn't the collinear order that was calculated, but is nearly level with it and has no net moment either, so its temperatures are taken for the crystal's. Couplings that oppose this order cancel 31% of those that favour it. The Monte Carlo's figure is sensitive to errors in that share.", "With the same couplings, quantum spins that all had one S would have mean-field and Curie–Weiss temperatures (S + 1)/S times as large as these classical ones. But the model's moments differ in size, and if the real spins do too, no such factor holds.", "The remaining notes are on the crystal's structure and ground state.", "The crystal's relaxation began in space group C2/m with 7 atoms in the primitive cell, and didn't keep that symmetry.", "Another structure of this formula, one from the Materials Project in space group Cm, lies 19 meV per atom below the crystal."]}, "run_times": {"this_property": ["r²SCAN single point (14 atoms, 4×4×4 k-mesh, spin-polarised, light settings): 10 s on 16 vCPUs (Intel Xeon).", "r²SCAN single point with exchange couplings (14 atoms, 392 k-points, spin-polarised): 4.2 h on 32 vCPUs (Intel Xeon).", "UppASD, classical Heisenberg Monte Carlo temperature scan with the model's ground state (6 spins and 754 couplings per cell, supercells of some thousands of spins): 44 s on 16 vCPUs (AMD EPYC).", "Together these used 135 vCPU-hours."]}}